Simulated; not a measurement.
{"formula": "CaHgUBr6", "space_group": "P-31c", "property": "magnetic ground state among collinear orders", "method": {"name": "r²SCAN+rVV10", "program": "dft", "known_error": "On compounds of Ce, Yb and the actinides in our tests, it told rightly whether a magnet has a net moment or is an antiferromagnet in 29 of 41, and gave moments to 30 of 43 that have no magnetic order. Its competing phases and elements may have used any of our builds. Put on one zero, their energies agreed within 0.13 meV per atom in nine of ten, but about one magnetic run in fifty ended in another state."}, "notes": ["The moments are spins alone, and a site's is that within a sphere whose radius is about 0.4 of its atom's shortest bond.", "The values with spin–orbit coupling rest on a further run, with no atom moved and the spins started along c. All the others leave it out. A small change in an actinide's spin doesn't show that the coupling matters little.", "A partly filled 5f shell has several states in r²SCAN, and a calculation can end in one that is up to 0.1 eV per atom above the lowest, with another gap and another ranking of the magnetic orders.", "The moments on uranium are the spins alone, without the orbital moment, which opposes the spin and is usually as large or larger. The real moments on uranium, and their order, may be quite different, or they may vanish.", "r²SCAN puts the filled 5f levels of uranium too high and the empty ones too low, so the real gap may be much wider than r²SCAN's, as it was by 1.5 to 2 eV in our tests of three dioxides.", "With spin–orbit coupling a gap in r²SCAN+rVV10 is usually too narrow, so it needn't be nearer the real one than the gap without."], "caution": "Some of these results are doubtful; see the notes after them.", "values": {"magnetic_order": "ferromagnetic", "kind_of_order_is_decided_in_this_method": false, "net_moment_μB_per_formula_unit": 2.0, "magnetisation_T": 0.063, "site_moments_μB": {"U": 1.97}, "with_spin_orbit": {"sizes_of_spin_moments_μB": {"U": 1.85}, "net_spin_moment_μB_per_formula_unit": 1.9}, "without_it_on_the_same_k_points": {"sizes_of_spin_moments_μB": {"U": 1.97}, "net_spin_moment_μB_per_formula_unit": 2.0}, "list_of_orders": [{"order": "spins opposed in none of the U–U pairs at 7.26 Å and all at 9.10 Å", "energy_meV_per_magnetic_atom": -0.1}, {"order": "spins opposed in none of the U–U pairs at 7.26 Å and half at 9.10 Å", "energy_meV_per_magnetic_atom": 0.0}, {"order": "parallel spins", "energy_meV_per_magnetic_atom": 0}, {"order": "spins opposed in 2/3 of the U–U pairs at 7.26 Å and 2/3 at 9.10 Å", "energy_meV_per_magnetic_atom": 0.6}]}, "structure": {"cell": {"a": 7.259, "c": 16.152}, "sites": [["Ca", "2c", "1/3", "2/3", 0.25], ["Hg", "2b", 0, 0, 0], ["U", "2d", "2/3", "1/3", 0.25], ["Br", "12i", 0.0103, 0.3679, 0.6489]], "relaxed_in": "r²SCAN+rVV10", "starting_structure": "a calculated one from the Alexandria database"}, "ground_state": {"method": "r²SCAN+rVV10", "program": "dft", "energy_above_hull_meV_per_atom": 95}, "notes_on_the_results": {"notes": ["By their coarse meshes of k-points, the list's energies can be several meV off.", "The crystal's strongest bonds, judged by their lengths, formed layers before its relaxation, and now form a three-dimensional network.", "The magnetic order is undecided, since the lowest states are too close to rank with confidence. One of them has opposed spins and no net moment, and the values are for another. The spins lie 7.3 Å or more apart and hardly couple, so they would be paramagnetic at all but the lowest temperatures.", "No state is clearly lower than this one, of those found from 12 collinear starts. The list's distances and energies, per U, are from rougher runs with fewer k-points, on the structure relaxed from parallel spins. With the full k-points, and relaxed only where that promised a gain, the best other state lies 0.1 meV per U lower. That is so slight that parallel spins are shown by convention. The gap depends on the order: in r²SCAN+rVV10 and on the same k-points, another state, with opposed spins and no net moment, has a gap that is 0.10 eV wider. The list leaves out further states, from +0.6 up.", "A run with spin–orbit coupling can settle in several states, so it was started both afresh and from the saved density of a run without the coupling. The start from the density gives the values with the coupling, since it ended 145 meV per uranium atom below the fresh start, which had a gap of 0.18 eV. These starts can't rule out a still lower state. Each run that read the density was on the DFT code, and its time includes a repeat of the run that saved it."]}}